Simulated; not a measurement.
{"formula": "K2ThSe3", "space_group": "C2/m", "property": "electric field gradients and quadrupole couplings", "method": {"name": "r²SCAN+rVV10", "program": "dft", "known_error": "In our tests on 74 crystals, 83 quadrupole couplings of various elements lay typically 10% from the measured ones, and within 25% four times in five, though small ones can be far off."}, "notes": ["The gradients are for atoms at rest. Vzz is the tensor's principal value of largest size. A coupling is the size of eQVzz/h, for the isotope's tabulated quadrupole moment Q (Stone, IAEA, INDC(NDS)-0833, 2021). A site's number counts its element's sites in the structure's order.", "Spin–orbit coupling is left out, which can move the gradients at and beside Th. In our tests it moved some heavy elements' by next to nothing, and Bi's in Bi₂Se₃ by over half.", "We haven't compared a gradient at Th with measurement, so the known error doesn't cover it.", "The remaining notes are on the crystal's structure and ground state.", "The gap in r²SCAN+rVV10 is typically 20 to 30% too narrow, by our tests."], "structure": {"cell": {"a": 7.654, "b": 13.24, "c": 7.952, "beta": 108.81}, "sites": [["K", "2a", 0, 0, 0], ["K", "2d", 0, 0.5, 0.5], ["K", "4g", 0, 0.3445, 0], ["Th", "4h", 0, 0.1679, 0.5], ["Se", "4i", 0.2073, 0, 0.714], ["Se", "8j", 0.2435, 0.183, 0.2824]], "relaxed_in": "r²SCAN+rVV10", "starting_structure": "a calculated one from the Alexandria database"}, "values": {"sites": {"K1": {"Vzz_1e21_V_per_m2": -2.18, "asymmetry": 0.25, "Vzz_axis": "at 13° to its shortest bond (to Se)", "isotope": "39K", "quadrupole_coupling_size_MHz": 3.18, "highest_NQR_line_MHz": 1.61}, "K2": {"Vzz_1e21_V_per_m2": 1.13, "asymmetry": 0.13, "Vzz_axis": "at 62° to its shortest bond (to Se)", "isotope": "39K", "quadrupole_coupling_size_MHz": 1.65, "highest_NQR_line_MHz": 0.829}, "K3": {"Vzz_1e21_V_per_m2": -1.37, "asymmetry": 0.59, "Vzz_axis": "at 42° to its shortest bond (to Se)", "isotope": "39K", "quadrupole_coupling_size_MHz": 2.0, "highest_NQR_line_MHz": 1.06}, "Th": {"Vzz_1e21_V_per_m2": 3.68, "asymmetry": 0.38, "isotope": "229Th", "quadrupole_coupling_size_MHz": 276, "highest_NQR_line_MHz": 80.7}, "Se1": {"Vzz_1e21_V_per_m2": -1.11, "asymmetry": 0.66}, "Se2": {"Vzz_1e21_V_per_m2": 0.77, "asymmetry": 0.72}}}, "ground_state": {"method": "r²SCAN+rVV10", "program": "dft", "energy_above_hull_meV_per_atom": 0, "magnetic_order": "none"}, "run_times": {"this_property": ["r²SCAN+rVV10 single point with electric field gradients (12 atoms, 96 k-points): 9 s on 16 vCPUs (AMD EPYC)."]}}